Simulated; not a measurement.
{"formula": "Ba2Ni2Cu", "space_group": "Immm", "property": "optical response and colour of a metal", "method": {"name": "r²SCAN", "program": "dft", "known_error": "In our tests on 21 metals, its reflectance near 633 nm missed the measured one by 4 percentage points in the median, but by 19 to 28 in copper, TiN and AuAl₂, and in an earlier test by 38 in VN."}, "notes": ["The spectrum is that of independent particles, without local fields or spin–orbit coupling. The free electrons' damping isn't calculated, but taken as 0.1 eV. The transitions between bands are smeared by 0.1 eV, and their lifetimes, which would smooth peaks and dips, are left out.", "A reflectance is a flat surface's at normal incidence, and the colour is that of its mirror reflection in daylight. They and ε are means over polarisations. The film is free-standing and has that mean ε, and the sunlight is AM1.5G. The sphere is far smaller than the wavelength, and a value for a range is a mean over photon energy. The dip is the lowest clear local minimum from 390 to 750 nm, and its place is only rough.", "r²SCAN puts the filled d bands of Cu too high, so any transitions from them begin too low, in a true metal by some tenths of an eV.", "The lowest plasmon is taken as the first energy at which ε₁ rises through zero with an ε₂ under 2, or under 5 if that zero is sharp. The strongest peak of energy loss can lie far higher. Over 8 eV ε₁ often grazes zero, so the plasmon can be many eV wide, and another zero could have counted. Its energy hasn't been tested against measurement."], "caution": "The crystal's structure or ground state is in some doubt; see the notes after the results.", "structure": {"cell": {"a": 4.381, "b": 5.651, "c": 9.513}, "sites": [["Ba", "4i", 0, 0, 0.3135], ["Ni", "4g", 0, 0.2053, 0], ["Cu", "2b", 0, 0.5, 0.5]], "relaxed_in": "r²SCAN", "starting_structure": "a guess, made by putting other elements into a known structure and scaling its cell"}, "values": {"unscreened_plasma_energy_of_free_electrons_eV": 3.04, "least_unscreened_plasma_energy_over_polarisations_eV": 1.79, "polarisation_of_plasmon_and_onset": "along b", "lowest_plasmon_eV": 8.27, "interband_onset_eV": null, "reflectance_percent": {"450 nm": 50, "550 nm": 50, "633 nm": 52, "650 nm": 52}, "permittivity_at_633_nm": {"ε1": 0.77, "ε2": 17}, "dip_in_reflectance": {"wavelength_nm": 430, "reflectance_percent": 48}, "interband_ε2": {"0.5 eV": 38, "0.75 eV": 32, "1 eV": 27, "1.25 eV": 21, "1.5 eV": 19, "2 eV": 17, "3 eV": 12, "5 eV": 4.7}, "colour_CIELAB": {"L*": 76, "a*": 1, "b*": 0, "C*": 1}, "sunlight_absorbed_by_an_opaque_piece_percent": 46, "daylight_through_a_10_nm_film_percent": 29, "width_of_hyperbolic_range_eV": 0.0, "absorption_of_a_small_sphere_in_water_um2_per_um3": {"400 to 700 nm": 18, "700 to 1350 nm": 5.7}, "mean_interband_ε2_from_800_to_2500_nm": 27}, "ground_state": {"method": "r²SCAN", "program": "dft", "energy_above_hull_meV_per_atom": 114, "magnetic_order": "none"}, "notes_on_the_results": {"notes": ["The free electrons' plasma energy is 3.04 eV (3.4 along a, 3.6 along b and 1.8 along c). The plasmon is given for light polarised along b, where the crystal conducts best. That polarisation's ε₁ first rises through zero at 0.80 eV, but with an ε₂ of 30 that is too damped to count as a plasmon. The lowest zero that is sharp, or has little loss, is the plasmon at 8.27 eV.", "Up to 8 eV, the mean ε₂ of the transitions between bands has a local peak of 38 at 0.5 eV. For light polarised along b, the ε₂ of the transitions between bands is already over 1 at 0.3 eV, the lowest energy that is looked at, so no onset is given. A clear window, in which it stays under 1 just above the plasmon, is looked for only where the plasmon lies under 5 eV.", "At 633 nm, by axis, ε is −2.3 + 18i along a, −2.7 + 15i along b and 7.3 + 18i along c. Depending on the polarisation, it reflects 54% along a, 53% along b and 48% along c, a contrast of 7 points by the unrounded values.", "The absorption of a small sphere of it in water has no strong, clear peak between 0.5 and 5 eV, but rises to 102 μm² per μm³ by 5 eV. The sphere's plasmon needs ε₁ near −3.5 and a small ε₂.", "From 0.3 eV, the lowest energy that is looked at, to 3.16 eV, ε₁ is negative for one polarisation and positive for another. But to count as hyperbolic it has to be larger in size than ε₂ in both, and no such range is 0.05 eV wide. Within that stretch it comes nearest at 1.04 eV, where ε is −15 + 34i along a, −2.2 + 31i along b and 16 + 14i along c.", "The remaining notes are on the crystal's structure and ground state.", "Another structure of this formula, one from Alexandria in space group R-3m, lies 110 meV per atom below the crystal."]}, "run_times": {"this_property": ["r²SCAN single point with independent-particle optics (5 atoms, 576 k-points, 288-point k-mesh for the optics, 93 bands, k·p interpolation between the k-points): 2.1 min on 4 vCPUs (Intel Xeon)."]}}